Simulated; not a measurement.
{"formula": "Cr2B3", "space_group": "Cmcm", "property": "a calculation that gave no result", "of": {"calculation": "harmonic phonons", "settings": {"functional": "r2SCAN", "listed": true}}, "method": {"name": "harmonic phonons, for the crystal as relaxed in r²SCAN", "program": "dft"}, "notes": ["The remaining notes are on the crystal's structure and ground state.", "r²SCAN puts the magnetic metals Cr, Fe and Co too low in energy beside many of their compounds, so one that has been made can seem unstable, most of all where that element is among its competing phases.", "r²SCAN can give a metal moments that are too large, or that the real one lacks, and can choose the wrong order."], "caution": "The crystal's structure or ground state is in some doubt; see the notes after the results.", "structure": {"cell": {"a": 3.011, "b": 18.015, "c": 2.935}, "sites": [["Cr", "4c", 0, 0.0731, 0.25], ["Cr", "4c", 0, 0.7964, 0.25], ["B", "4c", 0, 0.3813, 0.25], ["B", "4c", 0, 0.4762, 0.25], ["B", "4c", 0, 0.6722, 0.25]], "relaxed_in": "r²SCAN", "starting_structure": "a measured one from the Crystallography Open Database"}, "ground_state": {"method": "r²SCAN", "program": "dft", "energy_above_hull_meV_per_atom": 12, "magnetic_order": "antiferromagnetic"}, "notes_on_the_results": {"notes": ["It was stopped before it finished.", "The remaining notes are on the crystal's structure and ground state.", "In its magnetic order, a distortion strains the crystal by up to 0.2% and shifts atoms by up to 0.01 Å, which is averaged out in the structure that is given."]}, "run_times": {"this_calculation": ["r²SCAN single point, 125 runs (spin-polarised): from 95 s (20 atoms, 384 k-points) to 2.7 h (80 atoms, 96 k-points) on 16 vCPUs, summing to 36 h.", "r²SCAN single point, with its SCF unconverged, 77 runs (80 atoms, 96 k-points, spin-polarised): 59 min to 4.0 h each on 16 vCPUs, summing to 151 h.", "Together these used 2981 vCPU-hours."]}}